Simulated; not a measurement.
{"formula": "Sr2Cu2NpSe5", "space_group": "C2/m", "property": "altermagnetism and spin splitting", "method": {"name": "r²SCAN+rVV10", "program": "dft", "known_error": "Its classing of a given order agreed with a second analysis for all 137 antiferromagnets in our tests, so it is as sure as the calculated order and structure."}, "notes": ["These values belong to the calculated collinear order, which may well not be the real one, and another order would have others.", "The values leave out spin–orbit coupling.", "The remaining notes are on the crystal's structure and ground state.", "A partly filled 5f shell has several states in r²SCAN, and a calculation can end in one that is up to 0.1 eV per atom above the lowest, with another gap and another ranking of the magnetic orders.", "The moments on neptunium are the spins alone, without the orbital moment, which opposes the spin and is usually as large or larger. The real moments on neptunium, and their order, may be quite different, or they may vanish.", "r²SCAN puts the filled 5f levels of neptunium too high and the empty ones too low, so the real gap may be much wider than r²SCAN's.", "r²SCAN+rVV10 can choose the wrong magnetic order, or give one to a crystal that really has none."], "structure": {"cell": {"a": 13.534, "b": 4.125, "c": 9.609, "beta": 116.27}, "sites": [["Sr", "4i", 0.171, 0, 0.7001], ["Cu", "4i", 0.4423, 0, 0.7061], ["Np", "2a", 0, 0, 0], ["Se", "2d", 0, 0.5, 0.5], ["Se", "4i", 0.1581, 0, 0.3117], ["Se", "4i", 0.3796, 0, 0.0669]], "relaxed_in": "r²SCAN+rVV10", "starting_structure": "a guess, made by putting other elements into a structure that a learned potential had relaxed, and scaling its cell"}, "values": {"is_altermagnet": false, "largest_spin_moment_within_a_sphere_μB": 3.14}, "ground_state": {"method": "r²SCAN+rVV10", "program": "dft", "energy_above_hull_meV_per_atom": 0, "magnetic_order": "antiferromagnetic"}, "notes_on_the_results": {"notes": ["In the calculated order, spins are opposed in all of the Np–Np pairs at 4.13 Å. The real crystal's pattern can be another.", "It isn't an altermagnet, since a translation takes one spin's atoms to the other's, which makes the two spins' bands the same at every k-point. None of the orders that were searched is one."]}}